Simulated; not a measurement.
{"formula": "BaZnPF", "space_group": "P4/nmm", "property": "phonon spectrum", "method": {"name": "harmonic phonons by finite displacements in r²SCAN", "program": "The DFT code for the forces and phonopy 4.13 for the interpolation, with our own scripts for the force constants and sums", "known_error": "In our tests of r²SCAN on insulators without moments, the highest optical frequency at Γ, without any longitudinal shift, was typically 1.3% from the measured one (91 crystals) and the entropy at 298 K 1.2% (62), with nine in ten within about 6 and 4%, but one soft polar mode was 30% too low."}, "notes": ["The force constants are from frozen waves at 7 distinct wavevectors, on a superlattice that is at least 11 Å across.", "The LO–TO splitting is from Born charges and ε∞ found by perturbation theory with r²SCAN.", "The optical frequencies at Γ are without the shift of the longitudinal modes.", "The sums over the modes are given whether or not the crystal survives to each temperature, and leave out anharmonicity and thermal expansion.", "An instability between the calculated wavevectors could be missed, as could a weak one to a uniform strain.", "The Debye temperature is that of a Debye spectrum with the same mean frequency, and can lie far from the usual one, which rests on the sound waves.", "The dispersion's lines are in the reciprocal axes of the conventional cell, and run from Γ up to the wave that doubles the primitive cell. A point with * is interpolated, which is least sure for the lowest branches, and can make a real mode imaginary. At ζ = 0 the longitudinal modes have their shift for that direction."], "structure": {"origin_choice": 2, "cell": {"a": 4.141, "c": 9.497}, "sites": [["Ba", "2c", 0.25, 0.25, 0.3312], ["Zn", "2a", 0.75, 0.25, 0], ["P", "2c", 0.25, 0.25, 0.8531], ["F", "2b", 0.75, 0.25, 0.5]], "relaxed_in": "r²SCAN", "starting_structure": "a measured one from the Crystallography Open Database"}, "values": {"has_imaginary_modes": false, "highest_frequency_cm-1": 366, "optical_frequencies_at_gamma_cm-1": [72, 72, 82, 82, 100, 115, 115, 130, 145, 194, 194, 207, 207, 211, 222, 222, 239, 274, 274, 288, 320], "highest_longitudinal_frequency_at_gamma_cm-1": 366, "frequencies_at_zone_boundary_cm-1": {"Z": [43, 43, 46, 46, 68, 73, 90, 90, 114, 114, 130, 158, 194, 194, 207, 207, 210, 222, 222, 274, 274, 287, 304, 366], "X": [70, 70, 71, 71, 97, 97, 107, 107, 133, 133, 140, 140, 210, 210, 228, 228, 242, 242, 243, 243, 272, 272, 292, 292], "R": [70, 70, 73, 73, 97, 97, 103, 103, 127, 127, 146, 146, 210, 210, 224, 224, 242, 242, 253, 253, 267, 267, 292, 292], "M": [85, 85, 95, 95, 101, 101, 101, 101, 136, 136, 156, 156, 186, 186, 221, 221, 244, 244, 258, 258, 282, 282, 308, 308], "A": [85, 85, 95, 95, 100, 100, 101, 101, 136, 136, 156, 156, 186, 186, 222, 222, 243, 243, 257, 257, 282, 282, 307, 307]}, "dispersion_cm-1": {"(ζ, 0, 0)": {"ζ = 0": [0, 0, 0, 72, 73, 82, 82, 100, 115, 115, 130, 145, 194, 205, 207, 211, 222, 222, 239, 274, 274, 288, 300, 320], "ζ = 1/8*": [23, 27, 45, 74, 76, 81, 86, 103, 116, 123, 128, 141, 196, 209, 211, 213, 224, 226, 237, 271, 273, 286, 301, 315], "ζ = 1/4*": [44, 53, 73, 78, 79, 85, 92, 116, 120, 125, 134, 137, 200, 214, 217, 226, 227, 233, 236, 265, 272, 281, 300, 304], "ζ = 3/8*": [61, 68, 73, 75, 86, 91, 110, 117, 124, 132, 136, 139, 203, 220, 220, 229, 233, 238, 241, 255, 271, 276, 295, 296], "ζ = 1/2": [70, 70, 71, 71, 97, 97, 107, 107, 133, 133, 140, 140, 210, 210, 228, 228, 242, 242, 243, 243, 272, 272, 292, 292]}, "(ζ, ζ, 0)": {"ζ = 0": [0, 0, 0, 72, 73, 82, 82, 100, 115, 115, 130, 145, 194, 205, 207, 211, 222, 222, 239, 274, 274, 288, 300, 320], "ζ = 1/8*": [36, 38, 58, 78, 78, 82, 92, 102, 121, 126, 127, 139, 201, 206, 214, 222, 223, 235, 236, 264, 277, 284, 300, 310], "ζ = 1/4*": [63, 66, 78, 85, 87, 106, 113, 116, 117, 120, 136, 142, 197, 215, 216, 228, 237, 240, 248, 263, 278, 280, 299, 301], "ζ = 3/8*": [73, 83, 86, 94, 97, 103, 108, 109, 130, 135, 148, 151, 190, 203, 220, 227, 232, 240, 258, 273, 278, 279, 304, 304], "ζ = 1/2": [85, 85, 95, 95, 101, 101, 101, 101, 136, 136, 156, 156, 186, 186, 221, 221, 244, 244, 258, 258, 282, 282, 308, 308]}, "(0, 0, ζ)": {"ζ = 0": [0, 0, 0, 72, 72, 82, 82, 115, 115, 116, 130, 145, 194, 194, 207, 207, 211, 222, 222, 274, 274, 288, 304, 366], "ζ = 1/8*": [12, 12, 18, 69, 69, 84, 84, 111, 115, 115, 130, 148, 194, 194, 207, 207, 211, 222, 222, 274, 274, 288, 304, 366], "ζ = 1/4*": [23, 23, 36, 62, 62, 87, 87, 100, 114, 114, 130, 153, 194, 194, 207, 207, 210, 222, 222, 274, 274, 288, 304, 366], "ζ = 3/8*": [34, 34, 53, 54, 54, 86, 89, 89, 114, 114, 130, 157, 194, 194, 207, 207, 210, 222, 222, 274, 274, 287, 304, 366], "ζ = 1/2": [43, 43, 46, 46, 68, 73, 90, 90, 114, 114, 130, 158, 194, 194, 207, 207, 210, 222, 222, 274, 274, 287, 304, 366]}}, "density_of_states": {"bin_width_cm-1": 20, "percent_of_modes": [0, 1, 3, 10, 11, 11, 11, 4, 0, 2, 10, 12, 6, 9, 6, 4, 0, 0, 0]}, "mean_frequency_cm-1": 175, "mean_frequency_by_element_cm-1": {"Ba": 101, "Zn": 127, "P": 236, "F": 237}, "debye_temperature_of_the_mean_frequency_K": 336, "widest_gap_cm-1": 28, "branch_groups": [{"branches": 12, "range_cm-1": [0, 158], "kinetic_energy_percent": {"Ba": 48, "Zn": 44}}, {"branches": 12, "range_cm-1": [186, 366], "kinetic_energy_percent": {"F": 48, "P": 43}}], "zero_point_energy_meV_per_atom": 32.6, "vibrational_free_energy_meV_per_atom": {"50 K": 32, "100 K": 28, "200 K": 10, "298 K": -20, "600 K": -153, "1000 K": -388}, "vibrational_entropy_J_per_K_mol_atoms": {"50 K": 3.5, "100 K": 11.2, "200 K": 24.2, "298 K": 33.1, "600 K": 49.9, "1000 K": 62.5}, "isochoric_heat_capacity_J_per_K_mol_atoms": {"50 K": 7.1, "100 K": 15.2, "200 K": 21.5, "298 K": 23.3, "600 K": 24.5, "1000 K": 24.8}, "isochoric_specific_heat_at_298_K_J_per_g_K": 0.368, "mean_on_site_force_constant_N_per_m": {"Ba": 99, "Zn": 72, "P": 108, "F": 66}, "rms_displacement_along_one_axis_at_298_K_Å": {"Ba": 0.092, "Zn": 0.103, "P": 0.09, "F": 0.107}, "rms_displacement_along_one_axis_at_0_K_Å": {"Ba": 0.038, "Zn": 0.048, "P": 0.052, "F": 0.064}, "rms_displacement_by_axis_at_298_K_Å": {"Ba": {"c": 0.095, "perpendicular to c": 0.09}, "Zn": {"c": 0.107, "perpendicular to c": 0.101}, "P": {"c": 0.093, "perpendicular to c": 0.089}, "F": {"c": 0.112, "perpendicular to c": 0.104}}}, "ground_state": {"method": "r²SCAN", "program": "dft", "energy_above_hull_meV_per_atom": 0, "magnetic_order": "none"}, "notes_on_the_results": {"notes": ["The zone's boundary is listed only where a wave doubles the cell. The softest mode there has 86% of its kinetic energy on Ba and 12% on F, and moves the atoms mostly perpendicular to c.", "The remaining notes are on the crystal's structure and ground state.", "At its size, the gap in r²SCAN is typically 20 to 40% too narrow, by our tests, and can be under half the real one."]}, "run_times": {"this_property": ["r²SCAN single point (8 atoms, 512 k-points): 18 s on 4 vCPUs (AMD EPYC).", "r²SCAN single point, 30 runs: from 16 s (8 atoms, 512 k-points) to 88 s (32 atoms, 128 k-points) on 16 vCPUs (AMD EPYC), summing to 19 min.", "r²SCAN DFPT permittivity and Born charges with their ground state (8 atoms, 256 k-points, further k-points of its own for the field's response): 37 s on 16 vCPUs (AMD EPYC).", "phonopy, phonon spectrum and thermal properties from given force constants (8 atoms): 3 s on 4 vCPUs (AMD EPYC).", "phonopy, phonon density of states from given force constants (8 atoms): 3 s on 4 vCPUs (AMD EPYC).", "phonopy, phonon dispersion from given force constants (8 atoms): 2 s on 4 vCPUs (AMD EPYC).", "Together these used 5.3 vCPU-hours."]}}